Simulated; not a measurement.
{"formula": "Cu3Ni3Se8", "space_group": "R-3m", "property": "band gap", "method": {"name": "HSE06, without phonons or spin–orbit coupling", "program": "dft", "known_error": "In our tests HSE06 left no gap in two magnets that are measured to have one of about 1 eV or more."}, "notes": ["The calculation keeps the crystal's symmetry, so it could miss a gap that needs orbitals or charges to order, or atoms to pair.", "The remaining notes are on the crystal's structure and ground state.", "Without a U, r²SCAN can turn an insulating sulfide or selenide with moments into a metal, as r²SCAN did GaV₄S₈ in our tests, though most such metals had no gap in HSE06 either.", "r²SCAN can give a metal moments that are too large, or that the real one lacks, and can choose the wrong order."], "caution": "Some of these results are doubtful; see the notes after them.", "values": {"band_gap_eV": 0.0, "sizes_of_the_largest_moments_within_atomic_spheres_μB": {"Ni": 1.01, "Cu": 0.16, "Se": 0.14}}, "structure": {"cell": {"a": 7.142, "c": 17.574}, "sites": [["Cu", "3a", 0, 0, 0], ["Cu", "6c", 0, 0, 0.3759], ["Ni", "9d", 0.5, 0, 0.5], ["Se", "6c", 0, 0, 0.2397], ["Se", "18h", 0.1546, 0.8454, 0.0892]], "relaxed_in": "r²SCAN", "starting_structure": "a calculated one from the Alexandria database"}, "ground_state": {"method": "r²SCAN", "program": "dft", "energy_above_hull_meV_per_atom": 26, "band_gap_eV": 0.0, "magnetic_order": "ferromagnetic"}, "notes_on_the_results": {"notes": ["Neither spin has a gap at the Fermi level in HSE06.", "HSE06's run for the gap ends with other moments than the ground state's: the net moment per formula unit goes from 1.70 to 2.06 μB."]}, "run_times": {"this_property": ["HSE06 single point with band energies, 2 runs (14 atoms, 4×4×4 k-mesh, bands at 6 k-points, spin-polarised): 2.5 to 3.1 min each on 16 vCPUs (AMD EPYC).", "PBEsol+U single point, 6 runs (14 atoms, 2×2×2 k-mesh, spin-polarised): 6 to 11 s each on 4 vCPUs (AMD EPYC), summing to 49 s.", "PBEsol+U search for the lowest filling of the orbitals (14 atoms, 2×2×2 k-mesh, spin-polarised, light settings): 9 s on 4 vCPUs (AMD EPYC).", "Together these used 93 vCPU-minutes."]}}